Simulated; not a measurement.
{"formula": "Cs2ZrBr4Cl2", "space_group": "C2/m", "property": "orbital make-up of the electronic states", "method": {"name": "r²SCAN+rVV10, with Löwdin's projections of the states", "program": "our DFT code", "known_error": "In our tests on 61 crystals, our DFT code and VASP agreed within 0.05 eV on a centre and 1 point on a share nine times in ten, but another choice of orbitals often changes a share by 10 to 60% of itself, and typically moves a centre by 0.1 eV, or by 0.3 for an early metal's d and 0.7 for a metal's p."}, "notes": ["Our DFT code projects the states on free atoms' orbitals, made orthogonal by Löwdin's method, and our own script averages over energy, so counts and shares are approximate.", "A shell's centre is the mean energy of the middle 80% of its filled states, over all its element's atoms, and its marks are the means around their 10% and 90% points. Its count includes its share of the bonds, so a formally empty shell has one too.", "Energies are from the valence-band top, and states are counted down to −17 eV. A shell may have gaps between its marks, so its centre is a mean and needn't be a level. Weight in a distant band can pull a mark far out, and the centre too.", "The shares of the highest filled and the lowest empty state are means over any states that are degenerate with them. Those within 0.3 eV can differ, since a flatter band nearby can outweigh that state.", "The rest of the states lies in shells that aren't named, such as most elements' outer s, or in no orbital, as between the atoms. Most metals' empty p shells aren't projected on, so their neighbours' counts and shares take in part of that weight.", "The empty d shell of Cs isn't projected on, so the other atoms' shares take in part of that weight.", "These states are calculated without spin–orbit coupling, which would split Br 4p and Cs 5p.", "The remaining notes are on the crystal's structure and ground state.", "The gap of a halide in r²SCAN+rVV10 is typically 25 to 35% too narrow, by our tests."], "structure": {"cell": {"a": 12.853, "b": 7.536, "c": 6.154, "beta": 88.54}, "sites": [["Cs", "4i", 0.3313, 0, 0.2614], ["Zr", "2a", 0, 0, 0], ["Br", "8j", 0.0849, 0.2489, 0.2385], ["Cl", "4i", 0.1579, 0, 0.7638]], "relaxed_in": "r²SCAN+rVV10", "starting_structure": "a calculated one from the Alexandria database"}, "values": {"filled_shells": {"Cs 5p": {"electrons_per_atom": 6.0, "centre_eV": -6.43, "lower_mark_eV": -6.5, "upper_mark_eV": -6.3}, "Zr 4d": {"electrons_per_atom": 2.5, "centre_eV": null, "lower_mark_eV": null, "upper_mark_eV": -1.6}, "Br 4p": {"electrons_per_atom": 5.5, "centre_eV": -1.23, "lower_mark_eV": -2.6, "upper_mark_eV": -0.3}, "Cl 3p": {"electrons_per_atom": 5.5, "centre_eV": -1.82, "lower_mark_eV": -3.0, "upper_mark_eV": -0.5}}, "shares_within_0.3_eV_of_the_valence_band_top_percent": {"Br 4p": 85, "Cl 3p": 14, "Zr 4d": 1, "the rest": 1}, "shares_within_0.3_eV_of_the_conduction_band_bottom_percent": {"Zr 4d": 78, "Br 4p": 12, "Cl 3p": 5, "the rest": 5}, "shares_of_the_highest_filled_state_percent": {"Br 4p": 95, "Cl 3p": 4, "the rest": 1}, "shares_of_the_lowest_empty_state_percent": {"Zr 4d": 81, "Br 4p": 12, "the rest": 8}}, "ground_state": {"method": "r²SCAN+rVV10", "program": "our DFT code", "energy_above_hull_meV_per_atom": 16, "magnetic_order": "none"}, "notes_on_the_results": {"notes": ["Part of Zr 4d lies far down, among the s bands, which pull its lower mark down to −10.6 eV, and can pull its centre too, which comes out at −2.86 eV, so neither is given as a value.", "The highest energy at which Cs 5p holds most of the states is −6.32 eV, and the next band begins 2.90 eV above that."]}, "run_times": {"this_property": ["Our DFT code, r²SCAN+rVV10 single point with density of states (9 atoms, 4×4×4 k-mesh, 9×9×9 k-mesh for the density of states): 34 s on 16 vCPUs (Intel Xeon)."]}}